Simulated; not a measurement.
{"formula": "AuGaS2", "space_group": "Cc", "property": "self-trapping of a carrier as a small polaron", "of": {"carrier": "electron"}, "method": {"name": "r²SCAN supercell at one k-point, searched from several distortions in PBEsol, with the carrier's self-interaction avoided by taking its energy from an orbital of the distorted, neutral cell and its forces from a run with a twentieth of it, and corrected for the cell's size", "program": "VASP 6.6.1, with our DFT code for the permittivities, and pydefect 0.10.1 for the correction", "known_error": "In 34 cases in oxides and halides, of which only three were free holes, it agreed with measurement on whether a carrier traps itself."}, "notes": ["A starting distortion around a single atom was calculated for Ga and Au, and for no other element.", "The values leave out spin–orbit coupling.", "The remaining notes are on the crystal's structure and ground state.", "The gap in r²SCAN is typically 20 to 30% too narrow, by our tests.", "With spin–orbit coupling a gap in r²SCAN is usually too narrow, so it needn't be nearer the real one than the gap without."], "caution": "The crystal's structure or ground state is in some doubt; see the notes after the results.", "values": {"trapping_energy_eV": 0.0}, "structure": {"cell": {"a": 8.648, "b": 8.611, "c": 6.265, "beta": 131.18}, "sites": [["Au", "4a", 0, 0.0125, 0], ["Ga", "4a", 0.0865, 0.3797, 0.4597], ["S", "4a", 0.1691, 0.38, 0.1793], ["S", "4a", 0.2568, 0.1706, 0.7707]], "relaxed_in": "r²SCAN", "starting_structure": "a calculated one from the Alexandria database"}, "ground_state": {"method": "r²SCAN", "program": "our DFT code", "energy_above_hull_meV_per_atom": 34, "magnetic_order": "none"}, "notes_on_the_results": {"notes": ["The supercell has 48 atoms, and its images lie 10.6 Å apart. In that cell, at one mean-value k-point, away from Γ, VASP relaxed three starting distortions with PBEsol, and then with r²SCAN the lowest that stayed localised and the likeliest that didn't. In r²SCAN, at that k-point, the undistorted cell's lowest empty orbital is 47% on S, 32% on Ga and 21% on Au, counting only what lies within spheres about the atoms, which would miss much of it if it is s-like. The electron's level is the energy of the lowest empty orbital of the distorted, neutral cell.", "A localised electron is only metastable, and costs 0.14 eV more than a free one at the conduction-band bottom. So the trapping energy is given as 0. Its level lies 0.59 eV below that edge, and the distortion costs 0.73 eV.", "36% of its orbital is on one Ga, with 39% in all on four S nearby. The Ga's 4 bonds to S, of 2.29 to 2.33 Å, lengthen by between 0.13 and 0.28 Å.", "These energies already include pydefect's correction for the cell's small size, mostly for the ions' polarisation beyond it. It lowers the electron's energy by 0.08 eV and deepens its level by 0.15 eV, but those parts depend on the supercell, and only the totals belong to the crystal. The correction uses a high-frequency permittivity of 6.5 to 7.5 by axis, and a static permittivity of 8.5 to 10.8 by axis.", "The remaining notes are on the crystal's structure and ground state.", "Learned potentials relaxed some other structures of this formula and put them higher, and DFT didn't calculate them, so one may still be lower."]}, "run_times": {"this_property": ["Our DFT code, r²SCAN single point (8 atoms, 60 k-points): 22 s on 4 vCPUs (Intel Xeon).", "Our DFT code, r²SCAN DFPT Γ-point phonons, permittivity and Born charges with their ground state (8 atoms, 100 k-points, further k-points of its own for the field's response): 90 s on 16 vCPUs (Intel Xeon).", "pydefect, finite-size charge corrections, 4 runs: 2 to 4 s each on 4 vCPUs (AMD EPYC), summing to 12 s."]}}